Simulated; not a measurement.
{"formula": "AgAl3As2Te2", "space_group": "P-4m2", "property": "point defect", "of": {"defect": "As on Te's site"}, "method": {"name": "r²SCAN+rVV10 supercell at one k-point, searched from several starting structures in PBEsol, corrected for its size, and set against HSE06's band edges", "program": "VASP 6.6.1, with our DFT code for the band edges and the permittivity, our DFT code for the search for higher spins, and pydefect 0.10.1 for the correction"}, "notes": ["Charges from +1 to −1 were calculated, in a supercell of 64 atoms whose images lie 11.7 Å apart. There, at one mean-value k-point, away from Γ, VASP relaxed nine defect structures with PBEsol, and then, with r²SCAN+rVV10, the best at each charge that the defect held. A relaxation stops, often at its first step in the second functional, once it is predicted to gain under 4 meV more in the first or 8 meV in the second, and that gain is counted. One that runs out of steps may have up to 50 meV left. The size correction (after Kumagai and Oba) uses a static permittivity of 9.8.", "Only the nearest neighbours are listed, so longer bonds may be left out.", "The remaining notes are on the crystal's structure and ground state.", "r²SCAN+rVV10 puts Cu's and Ag's filled d levels too high, so such a compound's gap is typically 0.6 to 1.1 eV too narrow, and can close."], "caution": "Some of these results are doubtful; see the notes after them.", "structure": {"cell": {"a": 4.123, "c": 12.369}, "sites": [["Ag", "1a", 0, 0, 0], ["Al", "1d", 0, 0, 0.5], ["Al", "2f", 0.5, 0.5, 0.2775], ["As", "2g", 0, 0.5, 0.3886], ["Te", "2g", 0, 0.5, 0.8522]], "relaxed_in": "r²SCAN+rVV10", "starting_structure": "a calculated one, made by putting other elements into a structure from the Materials Project or the Crystallography Open Database and relaxing it with the learned potential PET-OMat"}, "values": {"host_band_gap_eV": 1.53, "stable_charges": null, "transition_levels": [{"charges": "0/-1", "above_valence_band_eV": 0.86, "below_conduction_band_eV": 0.67}], "formation_energy_with_fermi_level_at_valence_band_top_eV": {"0": 0.27, "-1": 1.13}, "formation_energy_with_fermi_level_in_mid_gap_eV": 0.27, "growth_for_these_energies": {"favours_the_defect": "most", "chemical_potentials_from_elements_at_0_K_eV": {"As": 0.0, "Te": -0.17}, "in_equilibrium_with": ["the phases into which the crystal would decompose, in its place", "elemental As", "solid AlAs from the Materials Project", "solid AgAlTe₂ from the Materials Project", "solid Ag₂Te from the Materials Project"]}, "opposite_growth": {"chemical_potentials_from_elements_at_0_K_eV": {"As": -0.73, "Te": -0.55}, "in_equilibrium_with": ["the phases into which the crystal would decompose, in its place", "elemental Ag", "solid AlAs from the Materials Project", "solid AgAlTe₂ from the Materials Project", "solid Al₂Te₃ from the Materials Project"], "adds_to_formation_energy_eV": 0.35}, "unpaired_electrons": {"0": 1, "-1": 0}, "capture_of_a_carrier": {"charge_before": -1, "captures": "hole", "zero_phonon_line_eV": 0.86, "relaxation_energy_eV": null, "mean_phonon_energy_meV": null, "huang_rhys_factor": null, "classical_barrier_to_nonradiative_capture_eV": null, "emission_peak_if_radiative_eV": null, "emission_width_at_300_K_eV": null}}, "ground_state": {"method": "r²SCAN+rVV10", "program": "our DFT code", "energy_above_hull_meV_per_atom": 32, "magnetic_order": "none"}, "notes_on_the_results": {"notes": ["Aligned by the mean electrostatic potential, HSE06's valence-band top lies 0.30 eV below r²SCAN+rVV10's, and its conduction-band bottom 0.13 eV above r²SCAN+rVV10's, whose gap is 1.10 eV with the supercell's settings. These values leave out spin–orbit coupling, which narrows the ground state's gap by 0.03 eV. Unless it is said below, a deep level stays put while those edges move, so its depth changes by that edge's shift.", "It isn't known whether the defect can turn positive.", "At a charge of −1, it has 2 Al at 2.39 Å and 2 Ag at 2.54 Å, where Te had 2 Al at 2.61 Å and 2 Ag at 2.76 Å. At a charge of 0, with one unpaired electron and 34% of the atoms' spin on one As, it has 2 Al at 2.42 Å and 2 Ag at 2.53 Å, where Te had 2 Al at 2.61 Å and 2 Ag at 2.76 Å.", "These energies put the crystal 32 meV per atom above its competing phases of other formulas, so it is taken as level with them, which narrows the chemical potentials' range or fixes them.", "Where a closed shell's last filled and first empty orbitals lay close in energy and were at least partly localised, our DFT code relaxed it in r²SCAN+rVV10 both without spin and as a triplet. For the charge of +1, where they lay 0.15 eV apart, the triplet puts a hole into the valence band, and so isn't counted as a state of the defect; its total energy is 0.05 eV higher than the closed shell's. With the true, wider gap the defect might hold such a triplet, so the spin at +1 is unsure in r²SCAN+rVV10. No state with opposed spins and no net moment was sought.", "For the charge of +1 the higher spin is passed over only for how its spread carriers are counted. With the true, wider gap the defect might hold them otherwise than in r²SCAN+rVV10, and that spin might then be the lower. So the energy at a charge of +1 turns on that, and isn't settled. That leaves the list of stable charges unsettled.", "At a charge of −1 the defect can capture a hole from the valence-band top, which frees 0.86 eV. The energy that the atoms then give to phonons is uncertain, since before they move the captured carrier may lie partly in a band, so it isn't given, and nor is what follows from it. Any error in HSE06's gap passes into these energies.", "This method gives each carrier all of its band edge's move from r²SCAN to HSE06, or none of it, though a carrier may really take a part. Carriers that several atoms near the defect share are given none, which may leave the calculated state too low at a charge of 0. Carriers in a wide orbital are given all of it, which raises the calculated state by 0.6 eV at a charge of +1, and may be too much. So the energy at a charge of +1 turns on that, and isn't settled.", "With the Fermi level less than 0.40 eV below the conduction-band bottom its energy is below zero, so it would form until it had pushed the Fermi level back.", "With two or more holes, this defect may have a lower structure than the search found, since the atoms around it can then bond or move in more ways than were tried. So the values that this is likeliest to change aren't given, and the others are for the structures that were found."], "on_the_method": {"known_error": "This sort of defect wasn't checked systematically, but donors' levels deeper than 0.1 eV were 0.4 eV from measured ones on average, and anion vacancies' 0.6 eV; formation energies were 0.5 eV off for Schottky and Frenkel pairs, nearly all in halides, and a like calculation of neutral oxygen vacancies was 0.8 eV off."}}, "run_times": {"this_property": ["Our DFT code, r²SCAN single point, 2 runs (8 atoms): 10 s (50 k-points) and 10 s (243 k-points) on 4 vCPUs.", "Our DFT code, r²SCAN single point with band energies, 2 runs (8 atoms, 50 k-points): 9 s (bands at 10 k-points) and 12 s (bands at 42 k-points) on 4 vCPUs (AMD EPYC).", "Our DFT code, HSE06 single point with band energies (8 atoms, 147 k-points, bands at 3 k-points): 1.8 min on 16 vCPUs (AMD EPYC).", "Our DFT code, r²SCAN single point with band energies (8 atoms, 147 k-points, bands at 4 k-points): 8 s on 4 vCPUs (AMD EPYC).", "Our DFT code, r²SCAN DFPT Γ-point phonons, permittivity and Born charges with their ground state (8 atoms, 128 k-points, 432-point k-mesh for the density and further k-points of its own for the field's response): 54 s on 16 vCPUs (AMD EPYC).", "pydefect, finite-size charge corrections, 14 runs: 2 to 3 s each on 4 vCPUs (AMD EPYC), summing to 33 s.", "Our DFT code, r²SCAN+rVV10 relaxation of a supercell's atoms, to compare its spins, 2 runs (64 atoms, 1 k-point): 2.3 min (2 steps) and 6.5 min (spin-polarised, 3 steps) on 4 vCPUs (Intel Xeon).", "Its runs, timed or not, include those on the perfect crystal, and any on an element, but not those behind its hull of competing phases."]}}